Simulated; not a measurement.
{"formula": "K2NaPmBr6", "space_group": "P2_1/c", "property": "effective masses", "method": {"name": "r²SCAN+rVV10 without spin–orbit coupling or phonons, as the bare bands' conductivity masses, averaged over each edge's carriers at 300 K", "program": "Our DFT code and BoltzTraP2 26.3.1"}, "notes": ["A carrier's mass is the harmonic mean over directions.", "The distance to the next band is the least at one k-point, among the states within 0.1 eV of the edge.", "Real 4f levels, which are left out, can lie within the gap, and then take the place of a band edge.", "Coordinates of k are in the reciprocal axes of the conventional cell.", "The remaining notes are on the crystal's structure and ground state.", "Pm is calculated as trivalent, with its 4f electrons held in the core, so their moment and levels are left out. Its PAW file is pslibrary's, regenerated with an added f projector that was set by agreement with VASP.", "The gap in r²SCAN+rVV10 is usually too narrow, but the 4f levels that are left out, above all Pr's and Tb's, can really lie inside a wide gap, and make the real one narrower still."], "caution": "Some of these results are doubtful; see the notes after them.", "values": {"electron_mass_mₑ": 9.3, "electron_masses_by_direction_mₑ": {"along b": 7.5, "along a": 8.8, "normal to the ab plane": 13}, "electron_density_of_states_mass_mₑ": 11, "effective_density_of_conduction_states_at_300_K_per_cm3": 9.1e+20, "conduction_bottom_at": "zone-boundary point k = (0.5, 0, 0)", "distance_to_the_next_conduction_band_eV": 0.0, "hole_mass_mₑ": 5.0, "hole_masses_by_direction_mₑ": {"at 13° from c": 2.9, "along b": 7.2, "at 13° from the normal to the bc plane": 8.5}, "hole_density_of_states_mass_mₑ": 4.7, "effective_density_of_valence_states_at_300_K_per_cm3": 2.6e+20, "valence_top_at": "Γ", "distance_to_the_next_valence_band_eV": 0.0}, "structure": {"cell": {"a": 7.445, "b": 8.078, "c": 13.063, "beta": 123.5}, "sites": [["K", "4e", 0.2125, 0.0897, 0.7475], ["Na", "2a", 0, 0, 0], ["Pm", "2d", 0.5, 0, 0.5], ["Br", "4e", 0.1284, 0.1868, 0.4436], ["Br", "4e", 0.2634, 0.6961, 0.4418], ["Br", "4e", 0.3691, 0.0323, 0.2501]], "relaxed_in": "r²SCAN+rVV10", "starting_structure": "a calculated one from the Alexandria database"}, "ground_state": {"method": "r²SCAN+rVV10", "program": "our DFT code", "energy_above_hull_meV_per_atom": 30, "magnetic_order_without_4f_moments": "none"}, "notes_on_the_results": {"on_the_method": {"known_error": "We have no test on bands as narrow as its electrons' and holes', whose masses depend strongly on the functional, and whose real carriers often hop as small polarons."}}, "run_times": {"this_property": ["Our DFT code, r²SCAN+rVV10 single point with band energies, 5 runs (20 atoms, 18 k-points): from 17 s (bands at 32 k-points) to 53 s (bands at 320 k-points) on 16 vCPUs (Intel Xeon), summing to 3.4 min.", "BoltzTraP2, band interpolation and Boltzmann transport (20 atoms, 19 bands, 399 irreducible k-points): 10 s on 4 vCPUs (AMD EPYC).", "Together these used 55 vCPU-minutes."]}}